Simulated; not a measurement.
{"formula": "Sc2W3O12", "space_group": "Pbcn", "property": "point defect", "of": {"defect": "interstitial W"}, "method": {"name": "HSE06 supercell at one k-point, with the atoms held where r²SCAN left them after a search in PBEsol, and corrected for its size", "program": "VASP 6.6.1, with our DFT code for the band gap and the permittivities, and pydefect 0.10.1 for the correction", "known_error": "This sort of defect wasn't checked systematically, but donors' levels deeper than 0.1 eV were 0.3 eV from measured ones on average, and anion vacancies' 0.5 eV."}, "notes": ["Charges from +6 to −4 were calculated, in a supercell of 68 atoms whose images lie 9.6 Å apart. There, at one mean-value k-point, away from Γ, VASP relaxed 26 defect structures with PBEsol, and then, with r²SCAN, the best at each charge that the defect held. A relaxation stops, often at its first step in the second functional, once it is predicted to gain under 4 meV more in the first or 8 meV in the second, and that gain is counted. One that runs out of steps may have up to 50 meV left. The size correction (after Kumagai and Oba) uses a static permittivity of 7.2 to 7.7 by axis.", "Each charge's spin was chosen at a k-point that splits degenerate levels, and in PBEsol unless another came close there, so a higher one may be the true one. Only its likeliest places were calculated, so a lower one may have been missed. Only the nearest neighbours are listed, so longer bonds may be left out.", "The remaining notes are on the crystal's structure and ground state.", "In a wide-gap oxide of Ti, V, Nb, Ta, Mo or W, the gap in r²SCAN is typically 0 to 15% below the measured edge of absorption, by our tests."], "caution": "Some of these results are doubtful; see the notes after them.", "values": {"host_band_gap_eV": 5.75, "stable_charges": null, "transition_levels": [{"charges": "+6/+5", "above_valence_band_eV": 0.44, "below_conduction_band_eV": 5.3}, {"charges": "+5/+3", "above_valence_band_eV": null, "below_conduction_band_eV": null}, {"charges": "+3/+2", "above_valence_band_eV": 2.7, "below_conduction_band_eV": 3.04}, {"charges": "+2/+1", "above_valence_band_eV": 3.8, "below_conduction_band_eV": 1.94}, {"charges": "+1/0", "above_valence_band_eV": 4.68, "below_conduction_band_eV": 1.07}, {"charges": "0/-1", "above_valence_band_eV": 4.88, "below_conduction_band_eV": 0.87}]}, "structure": {"cell": {"a": 13.365, "b": 9.621, "c": 9.718}, "sites": [["Sc", "8d", 0.119, 0.2493, 0.0342], ["W", "4c", 0, 0.9755, 0.25], ["W", "8d", 0.1444, 0.3959, 0.3809], ["O", "8d", 0.0275, 0.3216, 0.4247], ["O", "8d", 0.0604, 0.1301, 0.8742], ["O", "8d", 0.0904, 0.0828, 0.1689], ["O", "8d", 0.1397, 0.4219, 0.9081], ["O", "8d", 0.1692, 0.3634, 0.2044], ["O", "8d", 0.2392, 0.3212, 0.4853]], "relaxed_in": "r²SCAN", "starting_structure": "a measured one from the Crystallography Open Database"}, "ground_state": {"method": "r²SCAN", "program": "our DFT code", "energy_above_hull_meV_per_atom": 0, "magnetic_order": "none"}, "notes_on_the_results": {"notes": ["VASP then ran HSE06 on ten of the defect's structures and on the perfect cell, with the atoms held. Those are the states that were stable in r²SCAN or might become so, with any other spin that lay lowest in PBEsol but that neither of the two could hold, and the hybrid hasn't tested any other charge. The valence-band top is the perfect cell's highest level, moved by r²SCAN's step from its k-point to the true top, and the gap of 5.7 eV is HSE06's by our DFT code. These values leave out spin–orbit coupling, which hardly changes the ground state's gap.", "At a charge of +4 it was run only without spin, between two states that have spin. So a lower state there may have been missed, and the level that skips it isn't settled.", "As the Fermi level rises through the gap, the defect's charge seems to go from +6 to +5, then +3, then +2, then +1, then 0, then −1. (+6/+5) lies 0.44 eV above the valence-band top and 5.30 eV below the conduction-band bottom. (+5/+3) isn't settled, and came out 1.64 eV above the valence-band top and 4.11 eV below the conduction-band bottom. It takes more than one electron at once, but there the charge +4 lies 0.07 eV higher, so near that a negative U isn't shown. (+3/+2) lies 2.70 eV above the valence-band top and 3.04 eV below the conduction-band bottom. (+2/+1) lies 3.80 eV above the valence-band top and 1.94 eV below the conduction-band bottom. (+1/0) lies 4.68 eV above the valence-band top and 1.07 eV below the conduction-band bottom. (0/−1) lies 4.88 eV above the valence-band top and 0.87 eV below the conduction-band bottom.", "Counting from the valence-band top, the study from r²SCAN's energies, in the same gap, has (+6/+5) at 0.63 eV; (+5/+3) at 1.68 eV; (+3/+2) at 2.73 eV; (+2/+1) at 3.72 eV; (+1/0) at 4.58 eV; (0/−1) at 4.87 eV; (−1/−2) at 5.64 eV.", "At a charge of +5, with one unpaired electron and 84% of the atoms' spin on one W, it has 5 O at 1.82 to 2.05 Å, and 2 O atoms have moved 0.9 to 1.0 Å towards it. At a charge of +3, with one unpaired electron and 81% of the atoms' spin on one W, it has 5 O at 1.94 to 2.12 Å, and one O atom has moved 0.8 Å towards it. At a charge of +6, it has 5 O at 1.80 to 1.92 Å, and 3 O atoms have moved 0.9 to 1.1 Å towards it. At a charge of +2, it has 5 O at 1.92 to 2.19 Å, and one O atom has moved 0.9 Å towards it. At a charge of +1, with one unpaired electron and 84% of the atoms' spin on one W, it has 5 O at 1.94 to 2.20 Å, and one O atom has moved 0.8 Å towards it.", "At a charge of +6, HSE06 leaves a force of 0.8 eV/Å, net of any in the perfect cell, on an atom, so that state might gain up to some tenths of an eV by relaxing.", "At a charge of +6 at least one starting structure didn't settle, or rearranged the whole cell, and is left out. Where W has a partly filled d or f shell, its levels are less sure, since its structures and spins come from semilocal functionals, and a hybrid too can misplace such a shell. At a charge of +6 the correction for the cell's size is 7.2 eV. It takes the charge as a point, and hasn't been tested here at so high a charge, so what rests on that state is less sure than usual.", "In r²SCAN another spin lay about as low at a charge of −2. The hybrid may not have been run with that spin, so such a charge may be more stable than it seems here.", "The charge 0 is stable by only 0.10 eV, which is within this method's error, so it may not be stable at all. In the study in r²SCAN, the last hole at a charge of +6 is bound hardly more deeply, if at all, than one that traps itself in the perfect crystal, which gains 0.59 eV with its self-interaction avoided. So it may belong or pass to the host, and that charge may not be stable. In such a compound of W, HSE06's gap may be too wide as well as too narrow, and the levels' depths err with it."]}, "run_times": {"this_property": ["Our DFT code, r²SCAN single point (68 atoms, 8 k-points): 11 s on 16 vCPUs (AMD EPYC).", "Our DFT code, HSE06 single point with band energies (68 atoms, 4 k-points, bands at 3 k-points): 7.9 min on 32 vCPUs (Intel Xeon).", "Our DFT code, r²SCAN single point with band energies (68 atoms, 3×3×3 k-mesh, bands at 4 k-points): 22 s on 16 vCPUs (AMD EPYC).", "Our DFT code, r²SCAN DFPT Γ-point phonons, permittivity and Born charges with their ground state (68 atoms, 8 k-points, further k-points of its own for the field's response): 5.4 min on 16 vCPUs (AMD EPYC).", "pydefect, finite-size charge corrections, 43 runs: 1 to 3 s each on 4 vCPUs, summing to 91 s.", "Its runs, timed or not, include those on the perfect crystal, and the semilocal search for the defect's structures."]}}